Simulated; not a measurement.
{"formula": "K2MgCl4", "space_group": "I4/mmm", "property": "surface energy and band edges", "of": {"face": "(1 0 3)", "termination": "half a plane of Cl, with K at 1.47 Å beneath it as cut"}, "method": {"name": "r²SCAN+rVV10 on a slab", "program": "our DFT code"}, "notes": ["The cut leaves half of one plane on each side, and a face that ends in a whole plane can have very different values.", "The cut breaks 19.1 K–Cl (3.06 to 3.48 Å) and 1.9 Mg–Cl (2.45 Å) bonds per nm², for the two new faces together.", "The slab is bare and stoichiometric. A learned potential (PET-OMat) chose its cut and starting positions, from which r²SCAN+rVV10 relaxed it, with its middle held.", "The remaining notes are on the crystal's structure and ground state.", "The gap of a halide in r²SCAN+rVV10 is typically 25 to 35% too narrow, by our tests."], "caution": "Some of these results are doubtful; see the notes after them.", "values": {"surface_energy_J_per_m2": null, "ionisation_energy_eV": null, "electron_affinity_eV": null}, "structure": {"cell": {"a": 4.896, "c": 15.502}, "sites": [["K", "4e", 0, 0, 0.3583], ["Mg", "2a", 0, 0, 0], ["Cl", "4c", 0, 0.5, 0], ["Cl", "4e", 0, 0, 0.1612]], "relaxed_in": "r²SCAN+rVV10", "starting_structure": "a calculated one from the Materials Project", "slab": {"atoms": 84, "thickness_A": 21.3, "surface_cell": {"a": 9.79, "b": 10.95, "gamma": 102.9}}}, "ground_state": {"method": "r²SCAN+rVV10", "program": "our DFT code", "energy_above_hull_meV_per_atom": 14, "magnetic_order": "none"}, "notes_on_the_results": {"notes": ["More than 3.5 Å below the face, neighbouring atoms move 0.7 Å against each other as the slab relaxes, so it may no longer be a piece of this crystal. So its figures are unreliable, and none is given as a value.", "The remaining notes are on the crystal's structure and ground state.", "Only estimates put some other structures of this formula higher, so one may still be lower. They rest partly on a stored DFT result in ABINIT's r²SCAN, shifted by a fit to the scale of our DFT code's r²SCAN+rVV10, and partly on a structure that a learned potential relaxed, and DFT didn't."], "on_the_method": {"known_error": "None applies, since it gives no value."}}, "run_times": {"this_property": ["The learned potential PET-OMat, first guess at the structure, which DFT may not use (7 atoms): 7 s on 4 vCPUs (Intel Xeon).", "The learned potential PET-OMat, screening and relaxations of candidate slabs, 3 runs (at most 128 atoms): from 89 s (1 face) to 6.6 min (14 faces) on 16 vCPUs (AMD EPYC), summing to 9.6 min.", "Our DFT code, r²SCAN+rVV10 relaxation in a fixed cell (14 atoms, 16 k-points, cell with vacuum, 5 steps): 24 s on 4 vCPUs (Intel Xeon).", "Our DFT code, r²SCAN+rVV10 relaxation in a fixed cell, 6 runs (cell with vacuum): from 5 s (21 atoms, 16 k-points, 3 steps) to 74 s (84 atoms, 4 k-points, 6 steps) on 16 vCPUs, summing to 3.7 min.", "Our DFT code, r²SCAN+rVV10 single point, 6 runs: from 9 s (7 atoms, 100 k-points) to 19 s (21 atoms, 25 k-points, cell with vacuum) on 4 vCPUs (Intel Xeon), summing to 81 s.", "Our DFT code, r²SCAN+rVV10 single point, 6 runs (cell with vacuum): from 20 s (70 atoms, 9 k-points) to 54 s (84 atoms, 6 k-points) on 16 vCPUs, summing to 3.8 min.", "Our DFT code, r²SCAN+rVV10 single point with band energies, 3 runs (cell with vacuum): from 9 s (21 atoms, 25 k-points, bands at 17 k-points) to 56 s (84 atoms, 6 k-points, bands at 14 k-points) on 16 vCPUs, summing to 2.0 min.", "Our DFT code, r²SCAN+rVV10 single point with band energies, 2 runs (7 atoms, bands at 1 k-point): 6 s (32 k-points) and 8 s (75 k-points) on 4 vCPUs (Intel Xeon).", "Our DFT code, HSE06 single point with band energies (7 atoms, 32 k-points, bands at 1 k-point): 8 s on 16 vCPUs (Intel Xeon).", "Our DFT code, HSE06 single point, 2 runs (cell with vacuum): 6 s (14 atoms, 9 k-points) and 1.8 min (42 atoms, 4 k-points) on 16 vCPUs.", "Together these used 5.8 vCPU-hours.", "These runs were for 4 cuts of its faces together."]}}